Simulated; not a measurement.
{"formula": "K2PaPuSe4", "space_group": "P2/m", "property": "electric field gradients and quadrupole couplings", "method": {"name": "r²SCAN+rVV10", "program": "dft", "known_error": "In our tests on 74 crystals, none a known magnet or with a U, 83 quadrupole couplings lay typically 10% from the measured ones, but small ones can be far off, and in four salts with nearly degenerate d orbitals Fe's Mössbauer splittings were mostly 1.6 to 3 times too large."}, "notes": ["The gradients are for atoms at rest. Vzz is the tensor's principal value of largest size. A coupling is the size of eQVzz/h, for the isotope's tabulated quadrupole moment Q (Stone, IAEA, INDC(NDS)-0833, 2021). A site's number counts its element's sites in the structure's order.", "Spin–orbit coupling is left out, which can move the gradients at and beside Pa and Pu. In our tests it moved some heavy elements' by next to nothing, and Bi's in Bi₂Se₃ by over half.", "The gradients are those of the magnetic state, whose order, uneven filling of the orbitals or slight distortion can give a site a gradient or an asymmetry that the structure's symmetry forbids. Where it makes a site's atoms differ, the largest is given. An NQR line leaves out the hyperfine field of that order, which would split it.", "The remaining notes are on the crystal's structure and ground state.", "Few compounds of Pa have been made, so a missing competing phase is likelier than usual.", "A partly filled 5f shell has several states in r²SCAN, and a calculation can end in one that is up to 0.1 eV per atom above the lowest, with another gap and another ranking of the magnetic orders.", "The ground state's moments on protactinium and plutonium are the spins alone, without the orbital moments that spin–orbit coupling brings. The real moments on protactinium and plutonium, and their order, may be quite different, or they may vanish.", "r²SCAN puts the filled 5f levels of protactinium and plutonium too high and the empty ones too low, which can close a gap, and then makes its magnetic order unreliable.", "r²SCAN+rVV10 can give a metal moments that are too large, or that the real one lacks, and can choose the wrong order."], "caution": "Some of these results are doubtful; see the notes after them.", "structure": {"cell": {"a": 7.384, "b": 4.247, "c": 7.984, "beta": 107.8}, "sites": [["K", "1a", 0, 0, 0], ["K", "1e", 0.5, 0.5, 0], ["Pa", "1f", 0, 0.5, 0.5], ["Pu", "1g", 0.5, 0, 0.5], ["Se", "2m", 0.2321, 0, 0.713], ["Se", "2n", 0.2547, 0.5, 0.2862]], "relaxed_in": "r²SCAN+rVV10", "starting_structure": "a calculated one from the Alexandria database"}, "values": {"sites": {"K1": {"Vzz_1e21_V_per_m2": -1.33, "asymmetry": 0.23, "Vzz_axis": "at 49° to its shortest bond (to Se)", "isotope": "39K", "quadrupole_coupling_size_MHz": 1.93, "highest_NQR_line_MHz": 0.975}, "K2": {"Vzz_1e21_V_per_m2": -1.17, "asymmetry": 0.23, "Vzz_axis": "at 49° to its shortest bond (to Se)", "isotope": "39K", "quadrupole_coupling_size_MHz": 1.71, "highest_NQR_line_MHz": 0.862}, "Pa": {"Vzz_1e21_V_per_m2": null}, "Pu": {"Vzz_1e21_V_per_m2": null}, "Se1": {"Vzz_1e21_V_per_m2": -0.77, "asymmetry": 0.19}, "Se2": {"Vzz_1e21_V_per_m2": 0.49, "asymmetry": 0.14}}}, "ground_state": {"method": "r²SCAN+rVV10", "program": "dft", "energy_above_hull_meV_per_atom": 16, "magnetic_order": "ferromagnetic", "kind_of_order_is_decided_in_this_method": false}, "notes_on_the_results": {"notes": ["In 10²¹ V/m², Vzz comes out as −6.65 (asymmetry 0.45) at Pa and −10.9 (asymmetry 0.66) at Pu. That isn't given as a value, since the f shell may be partly filled, and this calculation can't be relied on for which of its orbitals are filled.", "At Se1 and Se2, a coarser mesh of k-points may change the gradient by up to a quarter, or by 0.04 × 10²¹ V/m² where it is small.", "The remaining notes are on the crystal's structure and ground state.", "The magnetic order is undecided, since the lowest states are too close to rank with confidence."]}, "run_times": {"this_property": ["r²SCAN+rVV10 single point with electric field gradients, 2 runs (8 atoms, spin-polarised): 3.3 min (792 k-points) and 13 min (1,728 k-points) on 16 vCPUs (Intel Xeon)."]}}